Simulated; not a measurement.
{"formula": "Tl4SbBr7", "space_group": "C2/m", "property": "electric field gradients and quadrupole couplings", "method": {"name": "r²SCAN+rVV10", "program": "dft", "known_error": "In our tests on 74 crystals, 83 quadrupole couplings of various elements lay typically 10% from the measured ones, and within 25% four times in five, though small ones can be far off."}, "notes": ["The gradients are for atoms at rest. Vzz is the tensor's principal value of largest size. A coupling is the size of eQVzz/h, for the isotope's tabulated quadrupole moment Q (Stone, IAEA, INDC(NDS)-0833, 2021). A site's number counts its element's sites in the structure's order.", "Spin–orbit coupling is left out, which can move the gradients at and beside Tl and Sb. In our tests it moved some heavy elements' by next to nothing, and Bi's in Bi₂Se₃ by over half.", "We haven't compared a gradient at Tl1 and Tl2 with measurement, so the known error doesn't cover it.", "The remaining notes are on the crystal's structure and ground state.", "Without spin–orbit coupling, the gap in r²SCAN+rVV10 of a halide of Tl or Pb is typically about 10% too narrow."], "caution": "Some of these results are doubtful; see the notes after them.", "values": {"sites": {"Tl1": {"Vzz_1e21_V_per_m2": 5.24, "asymmetry": 0.81}, "Tl2": {"Vzz_1e21_V_per_m2": 10.7, "asymmetry": 0.34}, "Sb": {"Vzz_1e21_V_per_m2": 7.74, "asymmetry": 0.67, "isotope": "121Sb", "quadrupole_coupling_size_MHz": 102, "highest_NQR_line_MHz": 28.4}, "Br1": {"Vzz_1e21_V_per_m2": 38.1, "asymmetry": 0.13, "Vzz_axis": "along b (towards a neighbouring Sb)", "isotope": "79Br", "quadrupole_coupling_size_MHz": 285, "highest_NQR_line_MHz": 143}, "Br2": {"Vzz_1e21_V_per_m2": 24.4, "asymmetry": 0.08, "Vzz_axis": "towards a neighbouring Sb", "isotope": "79Br", "quadrupole_coupling_size_MHz": 182, "highest_NQR_line_MHz": 91.1}, "Br3": {"Vzz_1e21_V_per_m2": 20.4, "asymmetry": 0.27, "Vzz_axis": "towards a neighbouring Sb", "isotope": "79Br", "quadrupole_coupling_size_MHz": 152, "highest_NQR_line_MHz": 76.9}, "Br4": {"Vzz_1e21_V_per_m2": 6.69, "asymmetry": 0.48, "Vzz_axis": "towards a neighbouring Tl", "isotope": "79Br", "quadrupole_coupling_size_MHz": 49.9, "highest_NQR_line_MHz": 25.9}}}, "structure": {"cell": {"a": 16.013, "b": 5.581, "c": 11.044, "beta": 121.13}, "sites": [["Tl", "4i", 0.2708, 0, 0.6666], ["Tl", "4i", 0.4282, 0, 0.2434], ["Sb", "2a", 0, 0, 0], ["Br", "2b", 0, 0.5, 0], ["Br", "4i", 0.1831, 0, 1.0353], ["Br", "4i", 0.0717, 0, 0.2885], ["Br", "4i", 0.3555, 0, 0.4593]], "relaxed_in": "r²SCAN+rVV10", "starting_structure": "a calculated one from the Alexandria database"}, "ground_state": {"method": "r²SCAN+rVV10", "program": "dft", "energy_above_hull_meV_per_atom": 63, "magnetic_order": "none"}, "notes_on_the_results": {"notes": ["By Löwdin's projections, Br1's p orbital along the axis of Vzz holds 1.53 electrons, and the two across it 1.87 each on average; Br2's p orbital along the axis of Vzz holds 1.62 electrons, and the two across it 1.88 each on average; Br3's p orbital along the axis of Vzz holds 1.65 electrons, and the two across it 1.84 each on average. These counts move charge from anions to cations, so they compare only between sites with like neighbours, and to about 0.03 electron. In our tests such counts followed large changes of a gradient, but not always those of about 10%.", "Where the asymmetry is near 1, Vzz's sign and axis say little.", "The remaining notes are on the crystal's structure and ground state.", "The crystal's relaxation moved far from the starting structure."]}, "run_times": {"this_property": ["r²SCAN+rVV10 single point with electric field gradients (12 atoms, 108 k-points): 11 s on 16 vCPUs (Intel Xeon).", "r²SCAN+rVV10 single point (12 atoms, 108 k-points): 27 s on 16 vCPUs (Intel Xeon).", "Together these used 10 vCPU-minutes."]}}